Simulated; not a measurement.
{"formula": "Sn2Ge2O7", "space_group": "P-1", "property": "band gap", "method": {"name": "HSE06, without phonons or spin–orbit coupling, but for the values that name the coupling", "program": "dft", "known_error": "In our tests on 31 oxides and halides of Zn, Cd, Ga, In, Ge, Sn or Sb, HSE06's gap was nearly always narrower than the measured one, by 0.55 eV on average."}, "notes": ["The change that spin–orbit coupling makes to the gap is from HSE06 made self-consistent with it.", "Coordinates of k are in the reciprocal axes of the conventional cell."], "values": {"band_gap_eV": 3.09, "gap_type": "indirect, but nearly direct", "valence_top_at": "zone-boundary point k = (0.5, 0.5, 0.5)", "conduction_bottom_at": "Γ", "least_direct_gap_eV": 3.1, "least_direct_gap_at": "Γ", "band_gap_with_spin_orbit_eV": 3.08, "least_direct_gap_with_spin_orbit_eV": 3.1}, "structure": {"cell": {"a": 6.834, "b": 6.854, "c": 13.157, "alpha": 80.64, "beta": 83.79, "gamma": 81.94}, "sites": [["Sn", "2i", 0.0761, 0.1871, 0.1388], ["Sn", "2i", 0.1417, 0.4125, 0.347], ["Sn", "2i", 0.3407, 0.259, 0.642], ["Sn", "2i", 0.4325, 0.7446, 0.1304], ["Ge", "2i", 0.064, 0.2904, 0.8728], ["Ge", "2i", 0.1432, 0.8919, 0.3693], ["Ge", "2i", 0.3527, 0.7721, 0.5761], ["Ge", "2i", 0.4402, 0.7947, 0.8014], ["O", "2i", 0.0534, 0.4753, 0.1817], ["O", "2i", 0.0439, 0.2541, 0.6334], ["O", "2i", 0.0781, 0.1284, 0.2992], ["O", "2i", 0.0977, 0.8812, 0.138], ["O", "2i", 0.1455, 0.2893, 0.9917], ["O", "2i", 0.1877, 0.9234, 0.4944], ["O", "2i", 0.2182, 0.7833, 0.8763], ["O", "2i", 0.2498, 0.5583, 0.6293], ["O", "2i", 0.2898, 0.23, 0.7979], ["O", "2i", 0.3661, 0.7669, 0.3153], ["O", "2i", 0.3899, 0.0903, 0.1443], ["O", "2i", 0.3807, 0.9309, 0.67], ["O", "2i", 0.4177, 0.2679, 0.4918], ["O", "2i", 0.4351, 0.4212, 0.2391]], "relaxed_in": "r²SCAN", "starting_structure": "a calculated one from the Materials Project"}, "ground_state": {"method": "r²SCAN", "program": "dft", "energy_above_hull_meV_per_atom": 88, "band_gap_eV": 2.38, "band_gap_with_spin_orbit_eV": 2.38, "magnetic_order": "none"}, "run_times": {"this_property": ["HSE06 single point with band energies (44 atoms, 18 k-points, bands at 6 k-points): 52 s on 32 vCPUs (AMD EPYC).", "HSE06 single point with band energies (44 atoms, 9 k-points, bands at 1 k-point): 37 s on 16 vCPUs (AMD EPYC).", "HSE06+SOC single point with band energies (44 atoms, 9 k-points, bands at 1 k-point): 9.4 min on 8 vCPUs (AMD EPYC).", "Together these used 1.9 vCPU-hours."]}}